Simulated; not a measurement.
{"formula": "MgVRh", "space_group": "I4/mmm", "property": "orbital make-up of the electronic states", "method": {"name": "r²SCAN, with Löwdin's projections of the states", "program": "our DFT code", "known_error": "In our tests on 61 crystals, our DFT code and VASP agreed within 0.05 eV on a centre and 1 point on a share nine times in ten, but another choice of orbitals often changes a share by 10 to 60% of itself, and typically moves a centre by 0.1 eV, or by 0.3 for an early metal's d and 0.7 for a metal's p."}, "notes": ["Our DFT code projects the states on free atoms' orbitals, made orthogonal by Löwdin's method, and our own script averages over energy, so counts and shares are approximate.", "A shell's centre is the mean energy of the middle 80% of its filled states, over all its element's atoms, and its marks are the means around their 10% and 90% points. Its count includes its share of the bonds, so a formally empty shell has one too.", "Energies are from the Fermi level, and states are counted down to −12 eV, or −17 for V 3d. A shell may have gaps between its marks, so its centre is a mean and needn't be a level. Weight in a distant band can pull a mark far out, and the centre too.", "Densities of states are of both spins, and are converged to about 5%, except beside narrow peaks and in dips. Those at the Fermi level are averaged over about 0.1 eV, so beside a steep edge they take in its tail.", "The rest of the states lies in shells that aren't named, such as most elements' outer s, or in no orbital, as between the atoms. Most metals' empty p shells aren't projected on, so their neighbours' counts and shares take in part of that weight."], "caution": "The crystal's structure or ground state is in some doubt; see the notes after the results.", "structure": {"cell": {"a": 2.948, "c": 22.737}, "sites": [["Mg", "4e", 0, 0, 0.0727], ["V", "4e", 0, 0, 0.2149], ["Rh", "4e", 0, 0, 0.3479]], "relaxed_in": "r²SCAN", "starting_structure": "a calculated one from the Alexandria database"}, "values": {"filled_shells": {"V 3d": {"electrons_per_atom": 3.9, "centre_eV": -2.34, "lower_mark_eV": -4.5, "upper_mark_eV": -0.6}, "Rh 4d": {"electrons_per_atom": 8.5, "centre_eV": -3.3, "lower_mark_eV": -4.8, "upper_mark_eV": -1.5}}, "states_at_the_fermi_level_per_eV_per_atom": 0.41, "mean_states_per_eV_per_atom_in_ranges_from_the_fermi_level": {"−1.5 to 0 eV": 0.61, "−0.3 to 0 eV": 0.42, "0 to 0.3 eV": 0.54, "0 to 1.5 eV": 1.03}, "shares_at_the_fermi_level_percent": {"V 3d": 50, "Rh 4d": 21, "the rest": 28}, "states_at_the_fermi_level_per_eV_per_atom_of_its_element": {"V 3d": 0.62, "Rh 4d": 0.27}}, "ground_state": {"method": "r²SCAN", "program": "our DFT code", "energy_above_hull_meV_per_atom": 55, "magnetic_order": "none"}, "notes_on_the_results": {"notes": ["Within 1.5 eV of the Fermi level the density of states, per eV and atom and averaged over about 0.1 eV, is highest (1.47) at +0.80 eV. Within 1.5 eV of the Fermi level it is lowest (0.37) at −0.05 eV.", "The remaining notes are on the crystal's structure and ground state.", "Another structure of this formula, one built by analogy with a form of LiVRh, in space group P4/nmm, lies 54 meV per atom below the crystal."]}, "run_times": {"this_property": ["Our DFT code, r²SCAN single point with density of states (6 atoms, 12×12×12 k-mesh, 22×22×22 k-mesh for the density of states): 34 s on 16 vCPUs (Intel Xeon)."]}}